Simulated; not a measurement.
{"formula": "LaBr3", "space_group": "P6_3/m", "property": "effective masses", "method": {"name": "r²SCAN+rVV10 without spin–orbit coupling or phonons, as the bare bands' conductivity masses, averaged over each edge's carriers at 300 K", "program": "Our DFT code and BoltzTraP2 26.3.1"}, "notes": ["A carrier's mass is the harmonic mean over directions.", "The distance to the next band is the least at one k-point, among the states within 0.1 eV of the edge.", "A density-of-states mass gives the effective density of states at 300 K, and can lie under the conductivity mass where a band isn't parabolic.", "Spin–orbit coupling splits a degenerate valence top, and can make the holes' density-of-states mass lighter.", "Values are capped at 50 mₑ. A heavier mass is only rough, and the interpolation's noise can make it far too light.", "Coordinates of k are in the reciprocal axes of the conventional cell.", "The remaining notes are on the crystal's structure and ground state.", "Only estimates put some other structures of this formula higher, so one may still be lower. They rest partly on a stored DFT result in VASP's r²SCAN+rVV10, shifted by a fit to the scale of our DFT code's r²SCAN+rVV10, and partly on a structure that a learned potential relaxed, and DFT didn't.", "The gap of a halide in r²SCAN+rVV10 is typically 25 to 35% too narrow, by our tests."], "caution": "Some of these results are doubtful; see the notes after them.", "values": {"electron_mass_mₑ": 35, "electron_masses_by_direction_mₑ": {"in the ab plane": 28, "along c": "over 50"}, "electron_density_of_states_mass_mₑ": 23, "effective_density_of_conduction_states_at_300_K_per_cm3": 2.8e+21, "conduction_bottom_at": "Γ", "distance_to_the_next_conduction_band_eV": 0.0, "hole_mass_mₑ": 2.1, "hole_masses_by_direction_mₑ": {"in the ab plane": 3.0, "along c": 1.3}, "hole_density_of_states_mass_mₑ": 4.6, "effective_density_of_valence_states_at_300_K_per_cm3": 2.4e+20, "valence_top_at": "Γ", "distance_to_the_next_valence_band_eV": 0.0}, "structure": {"cell": {"a": 7.964, "c": 4.509}, "sites": [["La", "2c", "1/3", "2/3", 0.25], ["Br", "6h", 0.3841, 0.086, 0.25]], "relaxed_in": "r²SCAN+rVV10", "starting_structure": "a measured one from the Crystallography Open Database"}, "ground_state": {"method": "r²SCAN+rVV10", "program": "our DFT code", "energy_above_hull_meV_per_atom": 0, "magnetic_order": "none"}, "notes_on_the_results": {"notes": ["Electrons, whose edge lies at Γ: 27.9 mₑ in the ab plane and 74 along c, with a harmonic mean of 35.2. Their density-of-states mass, with all bands and valleys, is 23.0 mₑ. At the edge's own wavevector, the next band lies 0.10 eV higher. Among the states within 0.1 eV of the edge, that vertical distance falls to zero.", "Two bands meet at the valence top.", "With spin–orbit coupling the conduction bottom is at a point near k = (0, 0, 0.33), so the electrons' masses may differ from these."], "on_the_method": {"known_error": "We have no test on bands as narrow as its electrons', whose masses depend strongly on the functional, and whose real carriers often hop as small polarons, while in our tests the holes' masses of nine semiconductors were 13% off HSE06's."}}, "run_times": {"this_property": ["Our DFT code, r²SCAN+rVV10 single point with band energies, 2 runs (8 atoms, 45 k-points): 5 s (bands at 1 k-point) and 9 s (bands at 30 k-points) on 4 vCPUs (AMD EPYC).", "Our DFT code, r²SCAN+rVV10 single point with band energies, 5 runs (8 atoms, 45 k-points): from 6 s (bands at 182 k-points) to 12 s (bands at 258 k-points) on 16 vCPUs, summing to 44 s.", "BoltzTraP2, band interpolation and Boltzmann transport (8 atoms, 16 bands, 581 irreducible k-points): 31 s on 4 vCPUs (Intel Xeon).", "Together these used 15 vCPU-minutes."]}}